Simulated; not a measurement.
{"series": "H at the O vacancy of amorphous In₃GaZn₂O₈ in a stack of amorphous HfO₂ on amorphous In₃GaZn₂O₈, by its depth at interface 1, amorphous In₃GaZn₂O₈ under amorphous HfO₂", "what_changes": "its depth, and with it the local bonds and strain, which differ from site to site", "about": "These values are gathered from the members' own records, and the series may have further members that aren't given here. A pair of members is compared in the methods that have both. The methods disagree on it if two put it in opposite orders, each by more than any stated margin, and it's otherwise too close to tell if one is within that margin. Signs are counted likewise. A percentage is null where the mean size is within the margin. Agreement between methods doesn't show that they're right.", "quantities": [{"quantity": "the binding energy against the free atoms or radicals, in eV, with the Fermi level at mid-gap in amorphous In₃GaZn₂O₈", "methods_and_checks": ["Plane-wave PAW DFT, with waves that fade out about a cutoff of 510 eV and end at 561, the one k-point (¼, ¼, ¼) and 0.01 eV of Gaussian smearing. The meta-GGA r²SCAN and the screened hybrid HSE06 each relaxed all the atoms, at a fixed lattice. The learned potential PET-MAD proposed the forms. Each defect is in its lowest held charge, and a group such as OH is whole unless a note says otherwise. A layer's band edges are calculated apart, in the same functional on a k-mesh, and lined up by the potential at its inner atoms. They are the bulk material's, and lack a thin layer's confinement, though a monolayer's are those of the lone sheet. A crystal's have r²SCAN's shift from spin–orbit coupling, which nothing else has, and a glass's lie in the tails of its bands. Against 10 measured activation energies of H₂'s reaction with dangling bonds and of the H's loss, with zero-point terms, HSE06 was 0.35 eV off on average (16% of their size). That missed our marks, but beat predicting no change between like cases. The others' mean misses were: HISS 0.36 eV (17%), r²SCAN 0.39 eV (18%). At the Si and Ge of a channel, its barriers counted from H₂ in the gas were on average 0.33 eV too low (21%), and its energies to free an H atom 0.48 eV too high (18%). Some of the measured barriers count from H₂ dissolved in the oxide, which could move that first error by 0.1 eV (6%) either way. Those are all in Si, SiGe, SiC or SiO₂, and no other material's, passivant's or step's energy was checked. r²SCAN's anharmonic X–H stretches were on average 2.6% from 12 measured ones, some of them on free surfaces. That failed our check, as it did no better between like cases than predicting no change. Against 10 measured levels of dangling bonds at Si and SiC under SiO₂, HSE06 was 0.58 eV off on average (28% of the gap). That failed our check, as it did no better between like cases than predicting no change. On Si its +1/0 levels were on average 0.31 eV too low (28%), and its 0/−1 levels 0.13 eV too high (12%). On SiC those of a C adatom over a second-layer C, which may not be the measured centre, were 2.01 eV too high (62%). Against 46 measured levels of main-group defects in bulk crystals, placed in the middle of such stacks' channels, HSE06 gave a value for 43, and was 0.13 eV off on average (7% of the gap). That missed our marks, but beat predicting no change between like cases. Against 24 measured levels of transition metals placed likewise, HSE06 was 0.18 eV off on average (13% of the gap). That passed our check. Against 9 measured levels in insulators, which are less surely assigned, HSE06 gave a value for 7, and was 0.54 eV off on average (8% of the insulator's calculated gap), mostly too low. That missed our marks, but beat predicting no change between like cases. Against 36 measured valence offsets at insulators, HSE06 was 0.73 eV off on average (36% of their size), mostly too low. That missed our marks, but beat predicting no change between like cases. HSE06's isotropic hyperfine couplings were a median of 22% from 9 measured ones. That missed our marks, but beat predicting no change between like cases."], "members": [{"member": "at a depth of 0.5 Å (O257, which was bonded to one Ga, one Hf and one Zn)", "note": "At mid-gap HSE06 has the charge +2 when bare, and +3 with the passivant. In HSE06's charge +3 the passivant has left the vacancy's neighbours, and bonds only to O242. That charge's energies and levels are those of the open vacancy with the passivant beside it. In HSE06's charge +2 the passivant has left the vacancy's neighbours, and bonds only to O242. That charge's energies and levels are those of the open vacancy with the passivant beside it. In HSE06's charge +1 the passivant has left the vacancy's neighbours, and bonds only to O242. That charge's energies and levels are those of the open vacancy with the passivant beside it.", "HSE06": 3.55, "HISS": 3.65, "r²SCAN": 3.22}, {"member": "at a depth of 1.2 Å (O213, which was bonded to two In and one Hf)", "note": "At mid-gap HSE06 has the charge +2 when bare, and +2 with the passivant. In HSE06's charge +3 the passivant has left the vacancy's neighbours, and bonds only to O72. The stack's own O72 lies within 1.2 Å of the vacant site, so that charge's energies and levels aren't those of an open vacancy. In HSE06's charge +2 the passivant has left the vacancy's neighbours, and bonds only to O209. That charge's energies and levels are those of the open vacancy with the passivant beside it. In HSE06's charge +1 the passivant has left the vacancy's neighbours, and bonds only to O209. That charge's energies and levels are those of the open vacancy with the passivant beside it. Bare: In HSE06's charge +2 every held start rebonded, so that the defect left the site at which it was made, or spread into the glass. A level to a charge that stayed includes that rearrangement, which needn't be undone when the carrier returns. With the passivant: In r²SCAN charge +3 lies 1.69 eV lower, by its relaxation alone, once the defect has moved to a site nearby, which isn't counted here. With the passivant: In HSE06 these atoms have left their sites in the clean stack, by up to 1.7 Å: in charge +3, O72. The energies and levels of such a charge include that rearrangement. With the passivant: In charge +3 the atoms ended in different forms in HSE06 and r²SCAN, so part of their difference is one of structure.", "HSE06": 2.03, "HISS": 2.0, "r²SCAN": 2.06}, {"member": "at a depth of 2.9 Å (O227, which was bonded to two Ga and two In)", "note": "At mid-gap HSE06 has the charge +2 when bare, and +3 with the passivant. Bare: In HSE06's charge +2 the atoms that have moved or rebonded reach nearly or right across the cell, so that form may need its own periodic images. In HSE06's charge +3 the passivant has left the vacancy's neighbours, and bonds only to O95. That charge's energies and levels are those of the open vacancy with the passivant beside it. Bare: In HSE06's charge +2 the stack has rebonded well beyond the defect, and an atom over 5 Å away has moved by over 1 Å. Its energy and levels include that rearrangement. With the passivant: In HSE06's charge +3 the stack has rebonded well beyond the defect, and an atom over 5 Å away has moved by over 1 Å. Its energy and levels include that rearrangement.", "HSE06": 3.81, "HISS": 3.83, "r²SCAN": 3.53}, {"member": "at a depth of 6.4 Å (O65, which was bonded to two In, one Ga and one Zn)", "note": "At mid-gap HSE06 has the charge +2 when bare, and +3 with the passivant. In HSE06's charge +3 the passivant has left the vacancy's neighbours, and bonds only to O118. That charge's energies and levels are those of the open vacancy with the passivant beside it. In HSE06's charge +1 the passivant has left the vacancy's neighbours, and bonds only to O121. That charge's energies and levels are those of the open vacancy with the passivant beside it. With the passivant: In r²SCAN charge +3 lies 0.37 eV lower, by its relaxation alone, once the defect has moved to a site nearby, which isn't counted here. With the passivant: In charge +1 the atoms ended in different forms in HSE06 and r²SCAN, so part of their difference is one of structure.", "HSE06": 3.5, "HISS": 3.5, "r²SCAN": 3.22}], "agreement": {"margin": 0.05, "all methods": {"on_each_member's_sign": {"agree": 4, "disagree": 0}, "on_each_pair's_order": {"agree": 5, "disagree": 0, "too_close_to_tell": 1}}, "HISS against HSE06": {"on_each_member's_sign": {"agree": 4, "disagree": 0}, "on_each_pair's_order": {"agree": 5, "disagree": 0, "too_close_to_tell": 1}, "mean_difference": 0.0225, "mean_absolute_difference_as_percent_of_the_mean_size": 1.2, "mean_absolute_difference_in_changes_between_members_as_percent_of_their_mean_size": 7.6}, "r²SCAN against HSE06": {"on_each_member's_sign": {"agree": 4, "disagree": 0}, "on_each_pair's_order": {"agree": 5, "disagree": 0, "too_close_to_tell": 1}, "mean_difference": -0.215, "mean_absolute_difference_as_percent_of_the_mean_size": 7.1, "mean_absolute_difference_in_changes_between_members_as_percent_of_their_mean_size": 20.0}}}, {"quantity": "the energy that passivation takes up, in eV, with atoms exchanged with their elements and the Fermi level at mid-gap in amorphous In₃GaZn₂O₈", "methods_and_checks": ["Plane-wave PAW DFT, with waves that fade out about a cutoff of 510 eV and end at 561, the one k-point (¼, ¼, ¼) and 0.01 eV of Gaussian smearing. The meta-GGA r²SCAN and the screened hybrid HSE06 each relaxed all the atoms, at a fixed lattice. The learned potential PET-MAD proposed the forms. Each defect is in its lowest held charge, and a group such as OH is whole unless a note says otherwise. A layer's band edges are calculated apart, in the same functional on a k-mesh, and lined up by the potential at its inner atoms. They are the bulk material's, and lack a thin layer's confinement, though a monolayer's are those of the lone sheet. A crystal's have r²SCAN's shift from spin–orbit coupling, which nothing else has, and a glass's lie in the tails of its bands. Against 10 measured activation energies of H₂'s reaction with dangling bonds and of the H's loss, with zero-point terms, HSE06 was 0.35 eV off on average (16% of their size). That missed our marks, but beat predicting no change between like cases. The others' mean misses were: HISS 0.36 eV (17%), r²SCAN 0.39 eV (18%). At the Si and Ge of a channel, its barriers counted from H₂ in the gas were on average 0.33 eV too low (21%), and its energies to free an H atom 0.48 eV too high (18%). Some of the measured barriers count from H₂ dissolved in the oxide, which could move that first error by 0.1 eV (6%) either way. Those are all in Si, SiGe, SiC or SiO₂, and no other material's, passivant's or step's energy was checked. r²SCAN's anharmonic X–H stretches were on average 2.6% from 12 measured ones, some of them on free surfaces. That failed our check, as it did no better between like cases than predicting no change. Against 10 measured levels of dangling bonds at Si and SiC under SiO₂, HSE06 was 0.58 eV off on average (28% of the gap). That failed our check, as it did no better between like cases than predicting no change. On Si its +1/0 levels were on average 0.31 eV too low (28%), and its 0/−1 levels 0.13 eV too high (12%). On SiC those of a C adatom over a second-layer C, which may not be the measured centre, were 2.01 eV too high (62%). Against 46 measured levels of main-group defects in bulk crystals, placed in the middle of such stacks' channels, HSE06 gave a value for 43, and was 0.13 eV off on average (7% of the gap). That missed our marks, but beat predicting no change between like cases. Against 24 measured levels of transition metals placed likewise, HSE06 was 0.18 eV off on average (13% of the gap). That passed our check. Against 9 measured levels in insulators, which are less surely assigned, HSE06 gave a value for 7, and was 0.54 eV off on average (8% of the insulator's calculated gap), mostly too low. That missed our marks, but beat predicting no change between like cases. Against 36 measured valence offsets at insulators, HSE06 was 0.73 eV off on average (36% of their size), mostly too low. That missed our marks, but beat predicting no change between like cases. HSE06's isotropic hyperfine couplings were a median of 22% from 9 measured ones. That missed our marks, but beat predicting no change between like cases."], "members": [{"member": "at a depth of 0.5 Å (O257, which was bonded to one Ga, one Hf and one Zn)", "note": "At mid-gap HSE06 has the charge +2 when bare, and +3 with the passivant. In HSE06's charge +3 the passivant has left the vacancy's neighbours, and bonds only to O242. That charge's energies and levels are those of the open vacancy with the passivant beside it. In HSE06's charge +2 the passivant has left the vacancy's neighbours, and bonds only to O242. That charge's energies and levels are those of the open vacancy with the passivant beside it. In HSE06's charge +1 the passivant has left the vacancy's neighbours, and bonds only to O242. That charge's energies and levels are those of the open vacancy with the passivant beside it.", "HSE06": -1.29, "HISS": -1.39, "r²SCAN": -0.89}, {"member": "at a depth of 1.2 Å (O213, which was bonded to two In and one Hf)", "note": "At mid-gap HSE06 has the charge +2 when bare, and +2 with the passivant. In HSE06's charge +3 the passivant has left the vacancy's neighbours, and bonds only to O72. The stack's own O72 lies within 1.2 Å of the vacant site, so that charge's energies and levels aren't those of an open vacancy. In HSE06's charge +2 the passivant has left the vacancy's neighbours, and bonds only to O209. That charge's energies and levels are those of the open vacancy with the passivant beside it. In HSE06's charge +1 the passivant has left the vacancy's neighbours, and bonds only to O209. That charge's energies and levels are those of the open vacancy with the passivant beside it. Bare: In HSE06's charge +2 every held start rebonded, so that the defect left the site at which it was made, or spread into the glass. A level to a charge that stayed includes that rearrangement, which needn't be undone when the carrier returns. With the passivant: In r²SCAN charge +3 lies 1.69 eV lower, by its relaxation alone, once the defect has moved to a site nearby, which isn't counted here. With the passivant: In HSE06 these atoms have left their sites in the clean stack, by up to 1.7 Å: in charge +3, O72. The energies and levels of such a charge include that rearrangement. With the passivant: In charge +3 the atoms ended in different forms in HSE06 and r²SCAN, so part of their difference is one of structure.", "HSE06": 0.24, "HISS": 0.26, "r²SCAN": 0.27}, {"member": "at a depth of 2.9 Å (O227, which was bonded to two Ga and two In)", "note": "At mid-gap HSE06 has the charge +2 when bare, and +3 with the passivant. Bare: In HSE06's charge +2 the atoms that have moved or rebonded reach nearly or right across the cell, so that form may need its own periodic images. In HSE06's charge +3 the passivant has left the vacancy's neighbours, and bonds only to O95. That charge's energies and levels are those of the open vacancy with the passivant beside it. Bare: In HSE06's charge +2 the stack has rebonded well beyond the defect, and an atom over 5 Å away has moved by over 1 Å. Its energy and levels include that rearrangement. With the passivant: In HSE06's charge +3 the stack has rebonded well beyond the defect, and an atom over 5 Å away has moved by over 1 Å. Its energy and levels include that rearrangement.", "HSE06": -1.54, "HISS": -1.57, "r²SCAN": -1.19}, {"member": "at a depth of 6.4 Å (O65, which was bonded to two In, one Ga and one Zn)", "note": "At mid-gap HSE06 has the charge +2 when bare, and +3 with the passivant. In HSE06's charge +3 the passivant has left the vacancy's neighbours, and bonds only to O118. That charge's energies and levels are those of the open vacancy with the passivant beside it. In HSE06's charge +1 the passivant has left the vacancy's neighbours, and bonds only to O121. That charge's energies and levels are those of the open vacancy with the passivant beside it. With the passivant: In r²SCAN charge +3 lies 0.37 eV lower, by its relaxation alone, once the defect has moved to a site nearby, which isn't counted here. With the passivant: In charge +1 the atoms ended in different forms in HSE06 and r²SCAN, so part of their difference is one of structure.", "HSE06": -1.24, "HISS": -1.24, "r²SCAN": -0.88}], "agreement": {"margin": 0.05, "all methods": {"on_each_member's_sign": {"agree": 4, "disagree": 0}, "on_each_pair's_order": {"agree": 5, "disagree": 0, "too_close_to_tell": 1}}, "HISS against HSE06": {"on_each_member's_sign": {"agree": 4, "disagree": 0}, "on_each_pair's_order": {"agree": 5, "disagree": 0, "too_close_to_tell": 1}, "mean_difference": -0.0275, "mean_absolute_difference_as_percent_of_the_mean_size": 3.5, "mean_absolute_difference_in_changes_between_members_as_percent_of_their_mean_size": 7.2}, "r²SCAN against HSE06": {"on_each_member's_sign": {"agree": 4, "disagree": 0}, "on_each_pair's_order": {"agree": 5, "disagree": 0, "too_close_to_tell": 1}, "mean_difference": 0.285, "mean_absolute_difference_as_percent_of_the_mean_size": 26.5, "mean_absolute_difference_in_changes_between_members_as_percent_of_their_mean_size": 20.8}}}, {"quantity": "the level +3/+2 with the passivant, in eV over the valence edge of amorphous In₃GaZn₂O₈", "methods_and_checks": ["Plane-wave PAW DFT, with waves that fade out about a cutoff of 510 eV and end at 561, the one k-point (¼, ¼, ¼) and 0.01 eV of Gaussian smearing. The meta-GGA r²SCAN and the screened hybrid HSE06 each relaxed all the atoms, at a fixed lattice. The learned potential PET-MAD proposed the forms. Each defect is in its lowest held charge, and a group such as OH is whole unless a note says otherwise. A layer's band edges are calculated apart, in the same functional on a k-mesh, and lined up by the potential at its inner atoms. They are the bulk material's, and lack a thin layer's confinement, though a monolayer's are those of the lone sheet. A crystal's have r²SCAN's shift from spin–orbit coupling, which nothing else has, and a glass's lie in the tails of its bands. Against 10 measured activation energies of H₂'s reaction with dangling bonds and of the H's loss, with zero-point terms, HSE06 was 0.35 eV off on average (16% of their size). That missed our marks, but beat predicting no change between like cases. The others' mean misses were: HISS 0.36 eV (17%), r²SCAN 0.39 eV (18%). At the Si and Ge of a channel, its barriers counted from H₂ in the gas were on average 0.33 eV too low (21%), and its energies to free an H atom 0.48 eV too high (18%). Some of the measured barriers count from H₂ dissolved in the oxide, which could move that first error by 0.1 eV (6%) either way. Those are all in Si, SiGe, SiC or SiO₂, and no other material's, passivant's or step's energy was checked. r²SCAN's anharmonic X–H stretches were on average 2.6% from 12 measured ones, some of them on free surfaces. That failed our check, as it did no better between like cases than predicting no change. Against 10 measured levels of dangling bonds at Si and SiC under SiO₂, HSE06 was 0.58 eV off on average (28% of the gap). That failed our check, as it did no better between like cases than predicting no change. On Si its +1/0 levels were on average 0.31 eV too low (28%), and its 0/−1 levels 0.13 eV too high (12%). On SiC those of a C adatom over a second-layer C, which may not be the measured centre, were 2.01 eV too high (62%). Against 46 measured levels of main-group defects in bulk crystals, placed in the middle of such stacks' channels, HSE06 gave a value for 43, and was 0.13 eV off on average (7% of the gap). That missed our marks, but beat predicting no change between like cases. Against 24 measured levels of transition metals placed likewise, HSE06 was 0.18 eV off on average (13% of the gap). That passed our check. Against 9 measured levels in insulators, which are less surely assigned, HSE06 gave a value for 7, and was 0.54 eV off on average (8% of the insulator's calculated gap), mostly too low. That missed our marks, but beat predicting no change between like cases. Against 36 measured valence offsets at insulators, HSE06 was 0.73 eV off on average (36% of their size), mostly too low. That missed our marks, but beat predicting no change between like cases. HSE06's isotropic hyperfine couplings were a median of 22% from 9 measured ones. That missed our marks, but beat predicting no change between like cases."], "members": [{"member": "at a depth of 0.5 Å (O257, which was bonded to one Ga, one Hf and one Zn)", "note": "In HSE06 these two charges are never the lowest together. In HSE06's charge +3 the passivant has left the vacancy's neighbours, and bonds only to O242. That charge's energies and levels are those of the open vacancy with the passivant beside it. In HSE06's charge +2 the passivant has left the vacancy's neighbours, and bonds only to O242. That charge's energies and levels are those of the open vacancy with the passivant beside it. In HSE06's charge +1 the passivant has left the vacancy's neighbours, and bonds only to O242. That charge's energies and levels are those of the open vacancy with the passivant beside it.", "HSE06": 2.24, "HISS": 2.87, "TASK": 1.37, "r²SCAN": 1.26}, {"member": "at a depth of 1.2 Å (O213, which was bonded to two In and one Hf)", "note": "In HSE06's charge +3 the passivant has left the vacancy's neighbours, and bonds only to O72. The stack's own O72 lies within 1.2 Å of the vacant site, so that charge's energies and levels aren't those of an open vacancy. In HSE06's charge +2 the passivant has left the vacancy's neighbours, and bonds only to O209. That charge's energies and levels are those of the open vacancy with the passivant beside it. In HSE06's charge +1 the passivant has left the vacancy's neighbours, and bonds only to O209. That charge's energies and levels are those of the open vacancy with the passivant beside it. Bare: In HSE06's charge +2 every held start rebonded, so that the defect left the site at which it was made, or spread into the glass. A level to a charge that stayed includes that rearrangement, which needn't be undone when the carrier returns. With the passivant: In r²SCAN charge +3 lies 1.69 eV lower, by its relaxation alone, once the defect has moved to a site nearby, which isn't counted here. With the passivant: In HSE06 these atoms have left their sites in the clean stack, by up to 1.7 Å: in charge +3, O72. The energies and levels of such a charge include that rearrangement. With the passivant: In charge +3 the atoms ended in different forms in HSE06 and r²SCAN, so part of their difference is one of structure."}]}, {"quantity": "the level +3/+1 with the passivant, in eV over the valence edge of amorphous In₃GaZn₂O₈", "methods_and_checks": ["Plane-wave PAW DFT, with waves that fade out about a cutoff of 510 eV and end at 561, the one k-point (¼, ¼, ¼) and 0.01 eV of Gaussian smearing. The meta-GGA r²SCAN and the screened hybrid HSE06 each relaxed all the atoms, at a fixed lattice. The learned potential PET-MAD proposed the forms. Each defect is in its lowest held charge, and a group such as OH is whole unless a note says otherwise. A layer's band edges are calculated apart, in the same functional on a k-mesh, and lined up by the potential at its inner atoms. They are the bulk material's, and lack a thin layer's confinement, though a monolayer's are those of the lone sheet. A crystal's have r²SCAN's shift from spin–orbit coupling, which nothing else has, and a glass's lie in the tails of its bands. Against 10 measured activation energies of H₂'s reaction with dangling bonds and of the H's loss, with zero-point terms, HSE06 was 0.35 eV off on average (16% of their size). That missed our marks, but beat predicting no change between like cases. The others' mean misses were: HISS 0.36 eV (17%), r²SCAN 0.39 eV (18%). At the Si and Ge of a channel, its barriers counted from H₂ in the gas were on average 0.33 eV too low (21%), and its energies to free an H atom 0.48 eV too high (18%). Some of the measured barriers count from H₂ dissolved in the oxide, which could move that first error by 0.1 eV (6%) either way. Those are all in Si, SiGe, SiC or SiO₂, and no other material's, passivant's or step's energy was checked. r²SCAN's anharmonic X–H stretches were on average 2.6% from 12 measured ones, some of them on free surfaces. That failed our check, as it did no better between like cases than predicting no change. Against 10 measured levels of dangling bonds at Si and SiC under SiO₂, HSE06 was 0.58 eV off on average (28% of the gap). That failed our check, as it did no better between like cases than predicting no change. On Si its +1/0 levels were on average 0.31 eV too low (28%), and its 0/−1 levels 0.13 eV too high (12%). On SiC those of a C adatom over a second-layer C, which may not be the measured centre, were 2.01 eV too high (62%). Against 46 measured levels of main-group defects in bulk crystals, placed in the middle of such stacks' channels, HSE06 gave a value for 43, and was 0.13 eV off on average (7% of the gap). That missed our marks, but beat predicting no change between like cases. Against 24 measured levels of transition metals placed likewise, HSE06 was 0.18 eV off on average (13% of the gap). That passed our check. Against 9 measured levels in insulators, which are less surely assigned, HSE06 gave a value for 7, and was 0.54 eV off on average (8% of the insulator's calculated gap), mostly too low. That missed our marks, but beat predicting no change between like cases. Against 36 measured valence offsets at insulators, HSE06 was 0.73 eV off on average (36% of their size), mostly too low. That missed our marks, but beat predicting no change between like cases. HSE06's isotropic hyperfine couplings were a median of 22% from 9 measured ones. That missed our marks, but beat predicting no change between like cases."], "members": [{"member": "at a depth of 0.5 Å (O257, which was bonded to one Ga, one Hf and one Zn)", "note": "In HSE06's charge +3 the passivant has left the vacancy's neighbours, and bonds only to O242. That charge's energies and levels are those of the open vacancy with the passivant beside it. In HSE06's charge +2 the passivant has left the vacancy's neighbours, and bonds only to O242. That charge's energies and levels are those of the open vacancy with the passivant beside it. In HSE06's charge +1 the passivant has left the vacancy's neighbours, and bonds only to O242. That charge's energies and levels are those of the open vacancy with the passivant beside it.", "HSE06": 1.63, "HISS": 2.18, "TASK": 0.81, "r²SCAN": 0.73}, {"member": "at a depth of 2.9 Å (O227, which was bonded to two Ga and two In)", "note": "In HSE06's charge +3 the passivant has left the vacancy's neighbours, and bonds only to O95. That charge's energies and levels are those of the open vacancy with the passivant beside it. Bare: In HSE06's charge +2 the stack has rebonded well beyond the defect, and an atom over 5 Å away has moved by over 1 Å. Its energy and levels include that rearrangement. With the passivant: In HSE06's charge +3 the stack has rebonded well beyond the defect, and an atom over 5 Å away has moved by over 1 Å. Its energy and levels include that rearrangement.", "HSE06": 2.54, "HISS": 2.92, "TASK": 1.78, "r²SCAN": 1.67}, {"member": "at a depth of 6.4 Å (O65, which was bonded to two In, one Ga and one Zn)", "note": "In HSE06's charge +3 the passivant has left the vacancy's neighbours, and bonds only to O118. That charge's energies and levels are those of the open vacancy with the passivant beside it. In HSE06's charge +1 the passivant has left the vacancy's neighbours, and bonds only to O121. That charge's energies and levels are those of the open vacancy with the passivant beside it. With the passivant: In r²SCAN charge +3 lies 0.37 eV lower, by its relaxation alone, once the defect has moved to a site nearby, which isn't counted here. With the passivant: In charge +1 the atoms ended in different forms in HSE06 and r²SCAN, so part of their difference is one of structure.", "HSE06": 2.5, "HISS": 3.08, "TASK": 1.58, "r²SCAN": 1.55}], "agreement": {"margin": 0.05, "HISS against HSE06": {"on_each_member's_sign": {"agree": 3, "disagree": 0}, "on_each_pair's_order": {"agree": 2, "disagree": 0, "too_close_to_tell": 1}, "mean_difference": 0.503, "mean_absolute_difference_as_percent_of_the_mean_size": 22.6, "mean_absolute_difference_in_changes_between_members_as_percent_of_their_mean_size": 22.0}, "TASK against HSE06": {"on_each_member's_sign": {"agree": 3, "disagree": 0}, "on_each_pair's_order": {"agree": 2, "disagree": 0, "too_close_to_tell": 1}, "mean_difference": -0.833, "mean_absolute_difference_as_percent_of_the_mean_size": 37.5, "mean_absolute_difference_in_changes_between_members_as_percent_of_their_mean_size": 17.6}, "r²SCAN against HSE06": {"on_each_member's_sign": {"agree": 3, "disagree": 0}, "on_each_pair's_order": {"agree": 2, "disagree": 0, "too_close_to_tell": 1}, "mean_difference": -0.907, "mean_absolute_difference_as_percent_of_the_mean_size": 40.8, "mean_absolute_difference_in_changes_between_members_as_percent_of_their_mean_size": 8.8}}}, {"quantity": "the level +2/+1 with the passivant, in eV over the valence edge of amorphous In₃GaZn₂O₈", "methods_and_checks": ["Plane-wave PAW DFT, with waves that fade out about a cutoff of 510 eV and end at 561, the one k-point (¼, ¼, ¼) and 0.01 eV of Gaussian smearing. The meta-GGA r²SCAN and the screened hybrid HSE06 each relaxed all the atoms, at a fixed lattice. The learned potential PET-MAD proposed the forms. Each defect is in its lowest held charge, and a group such as OH is whole unless a note says otherwise. A layer's band edges are calculated apart, in the same functional on a k-mesh, and lined up by the potential at its inner atoms. They are the bulk material's, and lack a thin layer's confinement, though a monolayer's are those of the lone sheet. A crystal's have r²SCAN's shift from spin–orbit coupling, which nothing else has, and a glass's lie in the tails of its bands. Against 10 measured activation energies of H₂'s reaction with dangling bonds and of the H's loss, with zero-point terms, HSE06 was 0.35 eV off on average (16% of their size). That missed our marks, but beat predicting no change between like cases. The others' mean misses were: HISS 0.36 eV (17%), r²SCAN 0.39 eV (18%). At the Si and Ge of a channel, its barriers counted from H₂ in the gas were on average 0.33 eV too low (21%), and its energies to free an H atom 0.48 eV too high (18%). Some of the measured barriers count from H₂ dissolved in the oxide, which could move that first error by 0.1 eV (6%) either way. Those are all in Si, SiGe, SiC or SiO₂, and no other material's, passivant's or step's energy was checked. r²SCAN's anharmonic X–H stretches were on average 2.6% from 12 measured ones, some of them on free surfaces. That failed our check, as it did no better between like cases than predicting no change. Against 10 measured levels of dangling bonds at Si and SiC under SiO₂, HSE06 was 0.58 eV off on average (28% of the gap). That failed our check, as it did no better between like cases than predicting no change. On Si its +1/0 levels were on average 0.31 eV too low (28%), and its 0/−1 levels 0.13 eV too high (12%). On SiC those of a C adatom over a second-layer C, which may not be the measured centre, were 2.01 eV too high (62%). Against 46 measured levels of main-group defects in bulk crystals, placed in the middle of such stacks' channels, HSE06 gave a value for 43, and was 0.13 eV off on average (7% of the gap). That missed our marks, but beat predicting no change between like cases. Against 24 measured levels of transition metals placed likewise, HSE06 was 0.18 eV off on average (13% of the gap). That passed our check. Against 9 measured levels in insulators, which are less surely assigned, HSE06 gave a value for 7, and was 0.54 eV off on average (8% of the insulator's calculated gap), mostly too low. That missed our marks, but beat predicting no change between like cases. Against 36 measured valence offsets at insulators, HSE06 was 0.73 eV off on average (36% of their size), mostly too low. That missed our marks, but beat predicting no change between like cases. HSE06's isotropic hyperfine couplings were a median of 22% from 9 measured ones. That missed our marks, but beat predicting no change between like cases."], "members": [{"member": "at a depth of 0.5 Å (O257, which was bonded to one Ga, one Hf and one Zn)", "note": "In HSE06 these two charges are never the lowest together. In HSE06's charge +3 the passivant has left the vacancy's neighbours, and bonds only to O242. That charge's energies and levels are those of the open vacancy with the passivant beside it. In HSE06's charge +2 the passivant has left the vacancy's neighbours, and bonds only to O242. That charge's energies and levels are those of the open vacancy with the passivant beside it. In HSE06's charge +1 the passivant has left the vacancy's neighbours, and bonds only to O242. That charge's energies and levels are those of the open vacancy with the passivant beside it.", "HSE06": 1.02, "HISS": 1.49, "TASK": 0.26, "r²SCAN": 0.2}, {"member": "at a depth of 1.2 Å (O213, which was bonded to two In and one Hf)", "note": "In HSE06's charge +3 the passivant has left the vacancy's neighbours, and bonds only to O72. The stack's own O72 lies within 1.2 Å of the vacant site, so that charge's energies and levels aren't those of an open vacancy. In HSE06's charge +2 the passivant has left the vacancy's neighbours, and bonds only to O209. That charge's energies and levels are those of the open vacancy with the passivant beside it. In HSE06's charge +1 the passivant has left the vacancy's neighbours, and bonds only to O209. That charge's energies and levels are those of the open vacancy with the passivant beside it. Bare: In HSE06's charge +2 every held start rebonded, so that the defect left the site at which it was made, or spread into the glass. A level to a charge that stayed includes that rearrangement, which needn't be undone when the carrier returns. With the passivant: In r²SCAN charge +3 lies 1.69 eV lower, by its relaxation alone, once the defect has moved to a site nearby, which isn't counted here. With the passivant: In HSE06 these atoms have left their sites in the clean stack, by up to 1.7 Å: in charge +3, O72. The energies and levels of such a charge include that rearrangement. With the passivant: In charge +3 the atoms ended in different forms in HSE06 and r²SCAN, so part of their difference is one of structure.", "HSE06": 1.38, "HISS": 1.91, "TASK": 0.68, "r²SCAN": 0.56}], "agreement": {"margin": 0.05, "HISS against HSE06": {"on_each_member's_sign": {"agree": 2, "disagree": 0}, "on_each_pair's_order": {"agree": 1, "disagree": 0}, "mean_difference": 0.5, "mean_absolute_difference_as_percent_of_the_mean_size": 41.7, "mean_absolute_difference_in_changes_between_members_as_percent_of_their_mean_size": 16.7}, "TASK against HSE06": {"on_each_member's_sign": {"agree": 2, "disagree": 0}, "on_each_pair's_order": {"agree": 1, "disagree": 0}, "mean_difference": -0.73, "mean_absolute_difference_as_percent_of_the_mean_size": 60.8, "mean_absolute_difference_in_changes_between_members_as_percent_of_their_mean_size": 16.7}, "r²SCAN against HSE06": {"on_each_member's_sign": {"agree": 2, "disagree": 0}, "on_each_pair's_order": {"agree": 1, "disagree": 0}, "mean_difference": -0.82, "mean_absolute_difference_as_percent_of_the_mean_size": 68.3, "mean_absolute_difference_in_changes_between_members_as_percent_of_their_mean_size": 0.0}}}]}